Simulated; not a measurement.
{"formula": "LaSi2", "space_group": "I4_1/amd", "property": "surface energy and work function", "of": {"face": "(1 0 1)", "termination": "La, with Si at 0.69 Å beneath it as cut"}, "method": {"name": "r²SCAN on a slab", "program": "dft", "known_error": "In our r²SCAN tests, work functions were 0.2 eV too low on average and up to 0.7 (37 faces of 16 crystals), and five elements' mean surface energies within 21% of measurement; compounds' are untested."}, "notes": ["The surface stress is rough: in our test on one face of a metal, it went from 0.8 to 1.9 N/m with the mesh and the thickness.", "The cut breaks 31.8 La–Si (3.14 to 3.31 Å) and 3.2 Si–Si (2.44 Å) bonds per nm², for the two new faces together.", "The slab is bare and stoichiometric. A learned potential (PET-OMat) chose its cut and starting positions, from which r²SCAN relaxed it. A reconstruction may have been missed, and no other thickness was tried."], "caution": "The crystal's structure or ground state is in some doubt; see the notes after the results.", "values": {"surface_energy_J_per_m2": 0.98, "work_function_eV": 2.3, "tensile_surface_stress_averaged_over_directions_N_per_m": 0.9, "outer_atoms_move_out_from_slab_middle_A": {"La": -0.27}}, "structure": {"origin_choice": 2, "cell": {"a": 4.381, "c": 13.667}, "sites": [["La", "4a", 0, 0.75, 0.125], ["Si", "8e", 0, 0.25, 0.2897]], "relaxed_in": "r²SCAN", "starting_structure": "a calculated one from the Materials Project", "slab": {"atoms": 24, "thickness_A": 16.7, "surface_cell": {"a": 4.38, "b": 7.5, "gamma": 107.0}}}, "ground_state": {"method": "r²SCAN", "program": "dft", "energy_above_hull_meV_per_atom": 0, "magnetic_order": "none"}, "notes_on_the_results": {"notes": ["The remaining notes are on the crystal's structure and ground state.", "Learned potentials relaxed some other structures of this formula and put them higher, and DFT didn't calculate them, so one may still be lower."]}, "run_times": {"this_property": ["The learned potential PET-OMat, first guess at the structure, which DFT may not use (6 atoms): 7 s on 4 vCPUs (Intel Xeon).", "The learned potential PET-OMat, screening and relaxations of candidate slabs, 3 runs (at most 112 atoms): from 25 s (1 face) to 1.7 min (12 faces) on 16 vCPUs (AMD EPYC), summing to 2.7 min.", "r²SCAN relaxation in a fixed cell (30 atoms, 30 k-points, cell with vacuum, 5 steps): 1.7 min on 4 vCPUs (Intel Xeon 6975P-C).", "r²SCAN relaxation in a fixed cell, 2 runs (cell with vacuum, 5 steps): 11 s (12 atoms, 81 k-points) and 26 s (24 atoms, 45 k-points) on 16 vCPUs (AMD EPYC).", "r²SCAN single point, 4 runs: from 29 s (6 atoms, 1,690 k-points) to 3.0 min (30 atoms, 72 k-points, cell with vacuum) on 4 vCPUs, summing to 5.1 min.", "r²SCAN single point, 2 runs (cell with vacuum): 13 s (12 atoms, 169 k-points) and 28 s (24 atoms, 104 k-points) on 16 vCPUs (AMD EPYC).", "Together these used 92 vCPU-minutes.", "These runs were for 3 cuts of its faces together."]}}